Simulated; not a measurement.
{"formula": "YHCl2", "space_group": "P6_3/mmc", "property": "electric field gradients and quadrupole couplings", "method": {"name": "r²SCAN+rVV10", "program": "dft", "known_error": "In our tests on 74 crystals, 83 quadrupole couplings of various elements lay typically 10% from the measured ones, and within 25% four times in five, though small ones can be far off."}, "notes": ["The gradients are for atoms at rest. Vzz is the tensor's principal value of largest size. A coupling is the size of eQVzz/h, for the isotope's tabulated quadrupole moment Q (Stone, IAEA, INDC(NDS)-0833, 2021).", "Our tests had no ²H.", "The remaining notes are on the crystal's structure and ground state.", "The gap of a halide in r²SCAN+rVV10 is typically 25 to 35% too narrow, by our tests."], "structure": {"cell": {"a": 3.728, "c": 12.954}, "sites": [["Y", "2b", 0, 0, 0.25], ["H", "2c", "1/3", "2/3", 0.25], ["Cl", "4f", "1/3", "2/3", 0.6148]], "relaxed_in": "r²SCAN+rVV10", "starting_structure": "a calculated one from the Open Quantum Materials Database"}, "values": {"sites": {"Y": {"Vzz_1e21_V_per_m2": 6.19, "asymmetry": 0.0}, "H": {"Vzz_1e21_V_per_m2": -0.56, "asymmetry": 0.0, "isotope": "2H", "quadrupole_coupling_size_MHz": 0.039, "highest_NQR_line_MHz": 0.029}, "Cl": {"Vzz_1e21_V_per_m2": 0.58, "asymmetry": 0.0, "Vzz_axis": "along c", "isotope": "35Cl", "quadrupole_coupling_size_MHz": 1.14, "highest_NQR_line_MHz": 0.568}}}, "ground_state": {"method": "r²SCAN+rVV10", "program": "dft", "energy_above_hull_meV_per_atom": 0, "magnetic_order": "none"}, "notes_on_the_results": {"notes": ["By Löwdin's projections, Cl's p orbital along the axis of Vzz holds 1.80 electrons, and the two across it 1.81 each on average. These counts move charge from anions to cations, so they compare only between sites with like neighbours, and to about 0.03 electron. In our tests an imbalance of under 0.2 electron followed the gradient poorly."]}, "run_times": {"this_property": ["r²SCAN+rVV10 single point with electric field gradients (8 atoms, 300 k-points): 10 s on 4 vCPUs (Intel Xeon).", "r²SCAN+rVV10 single point (8 atoms, 300 k-points): 10 s on 4 vCPUs (Intel Xeon).", "Together these used 80 vCPU-seconds."]}}